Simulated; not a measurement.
{"formula": "Sc4AlSnN", "space_group": "Cmcm", "property": "Bader charges", "method": {"name": "r²SCAN, with Bader's analysis of the density", "program": "our DFT code", "known_error": "In our tests on over 100 crystals, our DFT code's and VASP's mean charges of an element differed by 0.01 e in the median, and by about 0.3 e at most, in perchlorates, where our DFT code's match a calculation with all the electrons."}, "notes": ["A Bader charge is not an oxidation state: in a salt it's usually smaller, and in an alloy it also counts how the atoms share the space.", "Our own script averages the atoms' charges, and gives any maximum of the density on a bond between two like atoms of a non-metal or metalloid to those atoms.", "Electrons between the atoms, as in an electride, count as an atom's unless the density has a maximum there.", "The values leave out spin–orbit coupling."], "caution": "The crystal's structure or ground state is in some doubt; see the notes after the results.", "values": {"mean_charges_e": {"Sc": 1.5, "Al": -1.96, "Sn": -2.05, "N": -1.99}, "mean_basin_volumes_Å3": {"Sc": 12.3, "Al": 37.1, "Sn": 40.2, "N": 14.0}}, "structure": {"cell": {"a": 6.139, "b": 14.897, "c": 6.14}, "sites": [["Sc", "4c", 0, 0.093, 0.25], ["Sc", "4c", 0, 0.4044, 0.25], ["Sc", "8d", 0.25, 0.25, 0], ["Al", "4c", 0, 0.8892, 0.25], ["Sn", "4c", 0, 0.6057, 0.25], ["N", "4c", 0, 0.2496, 0.25]], "relaxed_in": "r²SCAN", "starting_structure": "a calculated one from the Alexandria database"}, "ground_state": {"method": "r²SCAN", "program": "our DFT code", "energy_above_hull_meV_per_atom": 88, "magnetic_order": "none"}, "notes_on_the_results": {"notes": ["The remaining notes are on the crystal's structure and ground state.", "The ground state's bands, in r²SCAN, touch or overlap only slightly, and that functional can close a real gap."]}, "run_times": {"this_property": ["Our DFT code, r²SCAN single point with Bader charges (14 atoms, 320 k-points): 8 s on 16 vCPUs (AMD EPYC)."]}}